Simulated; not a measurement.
{"formula": "La2MnZrS6", "space_group": "P2_1/c", "property": "effective masses", "method": {"name": "r²SCAN without spin–orbit coupling or phonons, as the bare bands' conductivity masses, averaged over each edge's carriers at 300 K", "program": "The DFT code and BoltzTraP2 26.3.1", "known_error": "We have no test on magnets or on bands as narrow as its holes', whose masses depend strongly on the functional, and whose real carriers often hop as small polarons."}, "notes": ["A carrier's mass is the harmonic mean over directions.", "The distance to the next band is the least at one k-point, among the states within 0.1 eV of the edge.", "The masses are averaged over magnetic domains.", "The moments are held in their order, which a real crystal may have lost at 300 K. Another order, even of nearly the same energy, can halve or double a heavy mass.", "The remaining notes are on the crystal's structure and ground state.", "r²SCAN can choose the wrong magnetic order, or give one to a crystal that really has none."], "caution": "The crystal's structure or ground state is in some doubt; see the notes after the results.", "structure": {"cell": {"a": 6.564, "b": 7.227, "c": 11.515, "beta": 123.81}, "sites": [["La", "4e", 0.2122, 0.0958, 0.7467], ["Mn", "2a", 0, 0, 0], ["Zr", "2d", 0.5, 0, 0.5], ["S", "4e", 0.1252, 0.1863, 0.4435], ["S", "4e", 0.2632, 0.6914, 0.4418], ["S", "4e", 0.3657, 0.0314, 0.2472]], "relaxed_in": "r²SCAN", "starting_structure": "a calculated one from the Alexandria database"}, "values": {"electron_mass_mₑ": 2.0, "electron_masses_by_direction_mₑ": {"along b": 1.2, "at 3° from the normal to the bc plane": 2.2, "at 3° from c": 4.3}, "electron_density_of_states_mass_mₑ": 2.0, "effective_density_of_conduction_states_at_300_K_per_cm3": 7e+19, "distance_to_the_next_conduction_band_of_its_spin_eV": 0.02, "hole_mass_mₑ": 3.3, "hole_masses_by_direction_mₑ": {"at 15° from c": 2.0, "along b": 4.3, "at 15° from the normal to the bc plane": 5.8}, "hole_density_of_states_mass_mₑ": 2.8, "effective_density_of_valence_states_at_300_K_per_cm3": 1.2e+20, "distance_to_the_next_valence_band_of_its_spin_eV": 0.06}, "ground_state": {"method": "r²SCAN", "program": "dft", "energy_above_hull_meV_per_atom": 15, "magnetic_order": "antiferromagnetic"}, "notes_on_the_results": {"notes": ["The magnetic cell is twice as large as the crystal's primitive cell. That folds the bands, so the next band can be the same one, brought from another wavevector.", "The remaining notes are on the crystal's structure and ground state.", "Without a U, the gap in r²SCAN of a compound with moments on an open d shell can be several times too narrow."]}, "run_times": {"this_property": ["r²SCAN single point with band energies, 9 runs (40 atoms, 48 k-points, spin-polarised): from 99 s (bands at 38 k-points) to 5.8 min (bands at 160 k-points) on 16 vCPUs (AMD EPYC), summing to 39 min.", "BoltzTraP2, band interpolation and Boltzmann transport (40 atoms, 22 bands, 550 irreducible k-points): 7 s on 4 vCPUs (AMD EPYC).", "Together these used 10 vCPU-hours."]}}